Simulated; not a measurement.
{"material": "amorphous C₈₆Si₁₄ at 2.275 g/cm³", "family": "covalent amorphous films", "design": {"base": "C", "second": "Si", "second_percent": 14, "third": null, "third_percent": 0, "fourth": null, "fourth_percent": 0, "packing": 74}, "nominal_atomic_percent": {"C": 86.0, "Si": 14.0}, "method": "Learned potentials (NEPs) cooled 6 melts of about 100 atoms (starting temperature 3700 to 4500 K) at 37 to 160 K/ps, at the design's density. Of several coolings of each, the amorphous one of lowest energy was annealed by the learned potential PET-MAD. The amorphous ones were 5 from NEP89. r²SCAN+rVV10 then relaxed each glass's atoms at 0 K. Springs hindered gas molecules from forming while it was hot, and where there is Si they also hinder any O from bonding to C or H. The density is an input. So fast a quench leaves far more dangling bonds than a real film has, and the composition may really crystallise or unmix. VASP then calculated the cells in r²SCAN+rVV10 at one k-point, without spin. A cell counts as relaxed if no force is over 0.15 eV/Å. A learned potential proposes how the ions follow a strain or a field, and directions in which it slides are pinned. That can leave one cell's modulus a fifth too high. The moduli are Voigt's averages, an upper bound. Neighbours are counted within 0.4 Å of the sum of their covalent radii but not across four-membered rings, and their means are over the atoms other than hydrogen. The mean bond length averages each kind of bond's median, and leaves out bonds to hydrogen. The formation energy is from the elements' crystals and molecules, whose runs had their own cutoff and k-meshes, with no correction. The electrons' responses are plain r²SCAN's. The spectrum is of independent electrons on a finer mesh, with the empty bands raised by HSE06's shift. The index is at 633 nm, from ε∞ in a finite field, with that spectrum's dispersion. A defect's absorption can pull a cell's index below √ε∞.", "check_against_measurements": {"summary": "Against measurements on deposited films, at their measured densities, this method's mean error, and its root-mean-square error in a change, were: Young's modulus 15% high and 31% (9 cases, and 4 with no value); index 31% high and 76% (10 cases, and 7 with no value); dielectric constant κ 4% low and 23% (13 cases, and 1 with no value). Over amorphous materials of all sorts, they were 1% high and 2% for 50 bond lengths, and 1% high and 13% for 53 coordination numbers. The index did no better than predicting no change. No formation energy or thermal conductivity was compared.", "properties": {"Young's modulus": {"bar": "missed, with an error in a change of 31%, against a bar of 22% and 143% for predicting no change", "least_change_taken_as_resolved": "37%"}, "dielectric constant κ": {"bar": "missed, with an error in a change of 23%, against a bar of 15% and 40% for predicting no change", "least_change_taken_as_resolved": "27%"}, "mean bond length": {"bar": "missed, with an error in a change of 2.7% among films, against a bar of 2% and 22% for predicting no change", "least_change_taken_as_resolved": "4%"}, "mean coordination number": {"bar": "missed, with an error in a change of 13% (15% among films), against a bar of 10% and 69% for predicting no change", "least_change_taken_as_resolved": "17%"}}, "failed": {"refractive index": "an error in a change of 76%, against a bar of 3.5% and 18% for predicting no change"}}, "caution": "Some of these results are doubtful; see the notes after them.", "density_g_per_cm3": {"mean": 2.275, "standard_error": 0.0, "cells": 5}, "youngs_modulus_gpa": {"mean": 202.622, "standard_error": 8.985, "cells": 5}, "mean_coordination": {"mean": 3.236, "standard_error": 0.02, "cells": 5}, "mean_bond_length_angstrom": {"mean": 1.591, "standard_error": 0.002, "cells": 5}, "formation_energy_ev_per_atom": {"mean": 0.536, "standard_error": 0.013, "cells": 5}, "pressure_gpa": {"mean": -0.024, "standard_error": 1.466, "cells": 5}, "reuss_lower_bound_on_youngs_modulus_gpa": 155.74, "neighbours": {"C": {"C": {"number": 2.716, "median_distance_angstrom": 1.434}, "Si": {"number": 0.409, "median_distance_angstrom": 1.9}}, "Si": {"C": {"number": 2.514, "median_distance_angstrom": 1.9}, "Si": {"number": 1.4, "median_distance_angstrom": 2.357}}}, "notes_on_the_results": {"remarks": ["1 of the 6 melts ended with crystallites or stacked layers, and is left out.", "Cell 1 gave no response to a field. Its gap in r²SCAN is under 0.25 eV, which is too narrow for a finite field.", "Cell 2 gave no response to a field. Its gap in r²SCAN is under 0.25 eV, which is too narrow for a finite field.", "Cell 3 gave no response to a field. Its gap in r²SCAN is under 0.25 eV, which is too narrow for a finite field.", "Cell 4 gave no response to a field. Its gap in r²SCAN is under 0.25 eV, which is too narrow for a finite field.", "HSE06's highest filled and lowest empty levels at Γ, which may be a defect's, lie 0.39, 0.26, 0.27, 0.33 eV apart in the cells. It puts the six levels on each side of the gap 0.40 eV further apart, on average, than r²SCAN does."]}, "run_times": ["melt and quenches on learned NEPs in LAMMPS, and an anneal on PET-MAD-S 1.6, 6 runs (100 atoms): 5,472 to 5,688 s each on 4 vCPUs (AMD EPYC).", "r²SCAN+rVV10 relaxation in VASP, 5 runs (100 atoms): 320 to 1,696 s each on 16 vCPUs (AMD EPYC).", "a step, with no result, 4 runs: 55 to 59 s each on 16 vCPUs (AMD EPYC, Intel Xeon).", "r²SCAN+rVV10 elastic constants in VASP, 5 runs (100 atoms): 490 to 1,400 s each on 16 vCPUs (AMD EPYC, Intel Xeon).", "HSE06 levels in VASP, 4 runs (100 atoms): 88 to 134 s each on 16 vCPUs (AMD EPYC).", "r²SCAN optical spectrum in VASP, 4 runs (100 atoms): 214 to 356 s each on 16 vCPUs (AMD EPYC, Intel Xeon)."]}